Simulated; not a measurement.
{"formula": "Sc3In2Al", "space_group": "P4/mmm", "property": "electric field gradients and quadrupole couplings", "method": {"name": "r²SCAN", "program": "dft", "known_error": "In our tests on 74 crystals, none a known magnet or with a U, 83 quadrupole couplings lay typically 10% from the measured ones, but small ones can be far off, and in four salts with nearly degenerate d orbitals Fe's Mössbauer splittings were mostly 1.6 to 3 times too large."}, "notes": ["The gradients are for atoms at rest. Vzz is the tensor's principal value of largest size. A coupling is the size of eQVzz/h, for the isotope's tabulated quadrupole moment Q (Stone, IAEA, INDC(NDS)-0833, 2021). A site's number counts its element's sites in the structure's order.", "Spin–orbit coupling is left out, which can move the gradients at and beside In. In our tests it moved some heavy elements' by next to nothing, and Bi's in Bi₂Se₃ by over half.", "The gradients are those of the magnetic state, whose order, uneven filling of the orbitals or slight distortion can give a site a gradient or an asymmetry that the structure's symmetry forbids. Where it makes a site's atoms differ, the largest is given. An NQR line leaves out the hyperfine field of that order, which would split it.", "The remaining notes are on the crystal's structure and ground state.", "r²SCAN can give a metal moments that are too large, or that the real one lacks, and can choose the wrong order."], "caution": "Some of these results are doubtful; see the notes after them.", "structure": {"cell": {"a": 3.152, "c": 12.867}, "sites": [["Sc", "1a", 0, 0, 0], ["Sc", "2g", 0, 0, 0.3447], ["In", "2h", 0.5, 0.5, 0.1712], ["Al", "1d", 0.5, 0.5, 0.5]], "relaxed_in": "r²SCAN", "starting_structure": "a calculated one from the Alexandria database"}, "values": {"sites": {"Sc1": {"Vzz_1e21_V_per_m2": 1.36, "asymmetry": 0.0, "isotope": "45Sc", "quadrupole_coupling_size_MHz": 7.26, "highest_NQR_line_MHz": 1.56}, "Sc2": {"Vzz_1e21_V_per_m2": 0.52, "asymmetry": 0.0, "isotope": "45Sc", "quadrupole_coupling_size_MHz": 2.75, "highest_NQR_line_MHz": 0.59}, "In": {"Vzz_1e21_V_per_m2": -12.9, "asymmetry": 0.0, "isotope": "115In", "quadrupole_coupling_size_MHz": 241, "highest_NQR_line_MHz": 40.2}, "Al": {"Vzz_1e21_V_per_m2": -2.58, "asymmetry": 0.0, "Vzz_axis": "along c", "isotope": "27Al", "quadrupole_coupling_size_MHz": 9.13, "highest_NQR_line_MHz": 2.74}}}, "ground_state": {"method": "r²SCAN", "program": "dft", "energy_above_hull_meV_per_atom": 7, "magnetic_order": "antiferromagnetic", "kind_of_order_is_decided_in_this_method": false}, "notes_on_the_results": {"notes": ["By Löwdin's projections, Al's p orbital along the axis of Vzz holds 1.01 electrons, and the two across it 0.78 each on average. These counts move charge from anions to cations, so they compare only between sites with like neighbours, and to about 0.03 electron. In our tests such counts followed large changes of a gradient, but not always those of about 10%.", "At Sc1, Sc2 and In, a coarser mesh of k-points may change the gradient by up to a quarter, or by 0.04 × 10²¹ V/m² where it is small.", "The remaining notes are on the crystal's structure and ground state.", "The magnetic order is undecided, since the lowest states are too close to rank with confidence."]}, "run_times": {"this_property": ["r²SCAN single point with electric field gradients, 2 runs (12 atoms, spin-polarised): 11 s (338 k-points) and 29 s (784 k-points) on 16 vCPUs (AMD EPYC).", "r²SCAN single point (12 atoms, 338 k-points, spin-polarised): 23 s on 16 vCPUs (AMD EPYC).", "Together these used 17 vCPU-minutes."]}}